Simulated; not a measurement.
{"formula": "Sr3AgAu3", "space_group": "C2/m", "property": "relaxed structure and formation energy", "method": {"name": "r²SCAN", "program": "dft", "known_error": "On alloys and other crystals with few anions or none in our tests, it missed measured formation enthalpies by 0.05 eV per atom and volumes by 1.5% on average. Its competing phases and elements may have used any of our builds. Put on one zero, their energies agreed within 0.13 meV per atom in nine of ten, but about one magnetic run in fifty ended in another state."}, "notes": ["A learned potential took the relaxation's first steps, and DFT finished it. No distortion of lower symmetry was looked for, except any that an order of spins or orbitals brings, so the crystal may be unstable against one.", "The values with spin–orbit coupling rest on a further run, with no atom moved. All the others leave it out.", "The hull is built from a list of measured and predicted phases of these elements, in the same method. Most of those were relaxed by a learned potential and then loosely by DFT, which in a few left the potential's cell as it was.", "In our tests the cohesive energies of 22 transition metals missed by 0.4 eV per atom on average, and a compound carries its elements' errors in proportion.", "The states at the Fermi level are averaged over about 0.1 eV.", "A label such as Sr1 counts that element's sites, in the structure's order.", "The formation energy is relative to fcc Sr (ferromagnetic in r²SCAN, unlike the real metal; the moments lower that metal by about 8 meV per Sr atom), fcc Ag and fcc Au.", "Our list of phases has no other structure of this formula, so none was compared."], "structure": {"cell": {"a": 11.575, "b": 4.51, "c": 15.784, "beta": 109.2}, "sites": [["Sr", "4i", 0.0366, 0, 0.39], ["Sr", "4i", 0.1039, 0, 0.9223], ["Sr", "4i", 0.2437, 0, 0.233], ["Ag", "4i", 0.2643, 0, 0.6091], ["Au", "4i", 0.3721, 0, 0.4553], ["Au", "4i", 0.3875, 0, 0.9219], ["Au", "4i", 0.4712, 0, 0.7682]], "relaxed_in": "r²SCAN", "before_relaxation": {"source": "a calculated one from the Alexandria database", "space_group": "C2/m", "cell": {"a": 11.687, "b": 4.529, "c": 15.971, "beta": 109.16}, "sites": [["Sr", "4i", 0.0363, 0, 0.3901], ["Sr", "4i", 0.1044, 0, 0.9228], ["Sr", "4i", 0.2422, 0, 0.232], ["Ag", "4i", 0.2652, 0, 0.6109], ["Au", "4i", 0.3726, 0, 0.4549], ["Au", "4i", 0.3861, 0, 0.9219], ["Au", "4i", 0.4743, 0, 0.7693]]}}, "values": {"formation_energy_eV_per_atom": -0.698, "energy_above_hull_meV_per_atom": 18, "cohesive_energy_eV_per_atom": 3.34, "band_gap_eV": 0.0, "states_at_fermi_level_per_eV_per_atom": 0.5, "unenhanced_sommerfeld_coefficient_mJ_per_K2_per_mol_of_atoms": 1.19, "density_g_per_cm3": 8.21, "volume_Å3_per_atom": 27.79, "magnetic_order": "none", "formation_energy_with_spin_orbit_eV_per_atom": -0.696, "band_gap_with_spin_orbit_eV": 0.0, "states_at_fermi_level_with_spin_orbit_per_eV_per_atom": 0.53, "dimensions_of_bonding": 3, "is_polar": false, "nearest_neighbours_Å": {"Ag–Au": 2.75, "Au–Au": 2.83, "Sr–Ag": 3.22, "Sr–Au": 3.24}, "neighbours": {"Sr1": "4 Ag (2 at 3.22, 1 at 3.49 and 1 at 3.59 Å), 7 Au at 3.24 to 3.68 Å and 4 Sr (1 at 3.84, 1 at 3.97 and 2 at 4.15 Å)", "Sr2": "7 Au at 3.29 to 3.37 Å and 6 Sr (2 at 3.96 and 4 at 4.13 Å)", "Sr3": "6 Au (3 at 3.31, 1 at 3.33 and 2 at 3.35 Å), 2 Ag at 3.39 Å and 6 Sr at 3.96 to 4.15 Å", "Ag": "4 Au (2 at 2.75, 1 at 2.84 and 1 at 3.07 Å) and 6 Sr at 3.22 to 3.59 Å", "Au1": "3 Ag (2 at 2.75 and 1 at 3.07 Å), 1 Au at 2.83 Å and 6 Sr (2 at 3.24, 3 at 3.33 and 1 at 3.68 Å)", "Au2": "2 Au at 2.89 and 2.94 Å (105° apart) and 7 Sr (1 at 3.29, 4 at 3.31 and 2 at 3.37 Å)", "Au3": "1 Ag at 2.84 Å, 1 Au at 2.89 Å (Ag–Au–Au 109°) and 7 Sr at 3.30 to 3.35 Å"}, "lowest_mixture_of_other_formulas": [{"formula": "SrAu", "space_group": "P2_1/m", "share_of_atoms": 0.571, "formation_energy_eV_per_atom": -0.822, "structure_is_from": "the Materials Project"}, {"formula": "SrAgAu", "space_group": "Pnma", "share_of_atoms": 0.429, "formation_energy_eV_per_atom": -0.576, "structure_is_by_analogy": true}], "energy_above_that_mixture_meV_per_atom": 18}, "notes_on_the_results": {"notes": ["The relaxed crystal is itself among the listed phases, one from Alexandria.", "No lower state came from starting with parallel spins."]}, "run_times": {"relaxation_and_ground_state": ["The learned potential PET-MAD, first guess at the structure, which DFT may not use (14 atoms): 12 s on 4 vCPUs (AMD EPYC).", "r²SCAN single point (14 atoms, 25 k-points, spin-polarised): 30 s on 4 vCPUs (AMD EPYC).", "r²SCAN single point, 4 runs (14 atoms): from 9 s (108 k-points, light settings) to 20 s (108 k-points, spin-polarised, light settings) on 16 vCPUs (AMD EPYC), summing to 68 s.", "r²SCAN relaxation (14 atoms, 120 k-points, 4 steps): 18 s on 16 vCPUs (AMD EPYC).", "r²SCAN single point with band energies (14 atoms, 120 k-points, bands at 183 k-points): 33 s on 16 vCPUs (AMD EPYC).", "r²SCAN single point with density of states (14 atoms, 64 k-points, 512-point k-mesh for the density of states): 18 s on 16 vCPUs (AMD EPYC).", "r²SCAN+SOC single point with density of states (14 atoms, 64 k-points, 512-point k-mesh for the density of states): 69 s on 16 vCPUs (AMD EPYC).", "Together these used 58 vCPU-minutes."]}}